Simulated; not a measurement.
{"formula": "ZnMoO4", "space_group": "P-1", "property": "the electronic and static permittivities, Born charges and optical vibrations at Γ", "method": {"name": "the dielectric response, starting from the crystal as relaxed in r²SCAN+D3", "program": "our DFT code", "run_in": "r²SCAN+D3", "as_run": ["Our DFT code calculated the response to a field and the vibrations at Γ by perturbation theory in r²SCAN+D3, for the relaxed crystal."], "by_quantity": ["birefringence: r²SCAN+D3, of the electrons alone, at long wavelengths; in size", "refractive index: r²SCAN+D3, of the electrons alone, at long wavelengths"], "in_general": "Perturbation theory gives the electronic permittivity and, except in most magnets, the Born charges. Where it can't take the ground state's functional, another stands in. Harmonic vibrations give the ions' part. Against measurements, r²SCAN's electronic permittivity was typically 5% off (HSE06's 2%), at worst 31% high or 66% low, and the top frequency 3%. Across 120 crystals, r²SCAN's static permittivity was typically 4% off below 20, and 21% above. Our DFT code gives the electrons' response and force constants. A repeat uses VASP. Our own scripts take slopes where runs give only forces or Berry phases, impose symmetry and sum rules, find the modes, and apply Gonze and Lee's formulas."}, "notes": ["Our DFT code calculated the response to a field and the vibrations at Γ by perturbation theory in r²SCAN+D3, for the relaxed crystal."], "caution": "Some of these results are doubtful; see the notes after them.", "values": {"electronic_permittivity": 3.58, "static_permittivity": 8.4, "refractive_index": 1.891, "birefringence": 0.061, "lowest_optical_vibration_at_Γ_in_cm⁻¹": 52, "highest_vibration_at_Γ_without_the_longitudinal_shift_in_cm⁻¹": 1000, "highest_vibration_at_Γ_with_the_longitudinal_shift_in_cm⁻¹": 1008}, "structure": {"cell": {"a": 6.927, "b": 8.315, "c": 9.623, "alpha": 96.5, "beta": 107.08, "gamma": 101.57}, "sites": [["Zn", "2i", 0.0315, 0.113, 0.2869], ["Zn", "2i", 0.2546, 0.6958, 0.9103], ["Zn", "2i", 0.4656, 0.3072, 0.5118], ["Mo", "2i", 0.0235, 0.2977, 0.6261], ["Mo", "2i", 0.299, 0.3967, 0.1589], ["Mo", "2i", 0.494, 0.0098, 0.243], ["O", "2i", 0.024, 0.1246, 0.7171], ["O", "2i", 0.0478, 0.2666, 0.1415], ["O", "2i", 0.1415, 0.273, 0.4828], ["O", "2i", 0.1547, 0.4823, 0.7541], ["O", "2i", 0.2347, 0.6988, 0.46], ["O", "2i", 0.2512, 0.5643, 0.0741], ["O", "2i", 0.2644, 0.8658, 0.761], ["O", "2i", 0.3386, 0.9072, 0.0676], ["O", "2i", 0.3497, 0.1355, 0.3186], ["O", "2i", 0.4384, 0.29, 0.072], ["O", "2i", 0.448, 0.475, 0.35], ["O", "2i", 0.4497, 0.1384, 0.648]], "relaxed_in": "r²SCAN+D3", "starting_structure": "a measured one from the Crystallography Open Database"}, "notes_on_the_results": {"notes": ["Electronic permittivity ε∞, with the ions held: principal values of 3.45, 3.60 and 3.68, with a mean of 3.58. Well below the gap and above the vibrations, the mean gives a refractive index of 1.891, and the birefringence is 0.061.", "Born charges in e, as means over directions, with their range over an element's sites: Zn +2.60 to +3.07, Mo +3.80 to +4.17, O −2.00 to −1.48.", "Static permittivity, with the ions free and the cell held: principal values of 7.42, 8.49 and 9.15, with a mean of 8.35. Of the 4.78 that the ions add to the mean, 0.65 comes from the vibration at 159 cm⁻¹ (kinetic energy 48% O and 46% Zn) and 0.51 from that at 163 cm⁻¹ (58% Zn and 33% O). The lowest vibration that adds 0.1 or more is at 130 cm⁻¹ (42% Zn, 41% O and 18% Mo), and adds 0.21. The polar vibrations' mean frequency, weighted by what each adds and taken over inverse squares, is 196 cm⁻¹. That leaves out those under 100 cm⁻¹, which together add only 0.09.", "Optical vibrations at Γ, without the longitudinal shift, run from 52 to 1000 cm⁻¹, and number 105. The lowest one's kinetic energy is 39% O, 37% Mo and 24% Zn, and the highest one's 89% O and 11% Mo. With the field that a long polar wave brings, the highest frequency in any direction is 1008 cm⁻¹."], "on_the_method": {"caveats": ["D3's coefficients change steeply with this crystal's size, which may have given it a false cell, energy, modulus or magnetic order."]}}, "run_times": {"this_calculation": ["Our DFT code, r²SCAN+D3 DFPT Γ-point phonons, permittivity and Born charges with their ground state (36 atoms, 24 k-points, further k-points of its own for the field's response): 3.5 min on 16 vCPUs (Intel Xeon)."]}}